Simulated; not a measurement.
{"formula": "Mg4Ir2InSn", "space_group": "P-6m2", "property": "Mössbauer parameters", "of": {"nucleus": "193Ir"}, "method": {"name": "r²SCAN", "program": "dft", "known_error": "These runs use's own PAW data, which differ from the ground state's."}, "notes": ["Spin–orbit coupling is left out, which can move the gradients at and beside Ir, In and Sn. In our tests it moved some heavy elements' by next to nothing, and Bi's in Bi₂Se₃ by over half."], "caution": "Some of these results are doubtful; see the notes after them.", "structure": {"cell": {"a": 4.578, "c": 8.459}, "sites": [["Mg", "2g", 0, 0, 0.3244], ["Mg", "2h", "1/3", "2/3", 0.1699], ["Ir", "1a", 0, 0, 0], ["Ir", "1d", "1/3", "2/3", 0.5], ["In", "1e", "2/3", "1/3", 0], ["Sn", "1f", "2/3", "1/3", 0.5]], "relaxed_in": "r²SCAN", "starting_structure": "a calculated one from the Open Quantum Materials Database"}, "values": {"sites": {"Ir1": {"isomer_shift_mm_per_s": 0.2, "quadrupole_splitting_mm_per_s": -0.82, "Vzz_1e21_V_per_m2": -5.3, "asymmetry": 0, "Vzz_axis": "along c (towards a neighbouring Mg)"}, "Ir2": {"isomer_shift_mm_per_s": 0.08, "quadrupole_splitting_mm_per_s": 0.67, "Vzz_1e21_V_per_m2": 4.33, "asymmetry": 0, "Vzz_axis": "along c (towards a neighbouring Mg)"}}, "mean_isomer_shift_mm_per_s": 0.14}, "ground_state": {"method": "r²SCAN", "program": "dft", "energy_above_hull_meV_per_atom": 12, "magnetic_order": "none"}, "notes_on_the_results": {"notes": ["The parameters are for atoms at rest. Velocities are for the γ ray of 73 keV. The splitting has the sign of eQVzz, for the ground level's tabulated quadrupole moment Q of +751 mb (Stone, IAEA, INDC(NDS)-0833, 2021). A site's number counts its element's sites in the structure's order.", "At Ir1, a coarser mesh of k-points changes the quadrupole splitting by 0.16 mm/s.", "At Ir2, a coarser mesh of k-points changes the quadrupole splitting by 0.06 mm/s.", "By Löwdin's projections in the DFT code, Ir1's d orbitals hold 8.56 electrons, and dxy + dx²−y² − (dxz + dyz)/2 − dz² is −0.12, with z along the axis of Vzz; Ir2's d orbitals hold 8.53 electrons, and dxy + dx²−y² − (dxz + dyz)/2 − dz² is −0.09, with z along the axis of Vzz. These counts move charge from anions to cations, so they compare only between sites with like neighbours, and to about 0.03 electron. A positive imbalance makes Vzz more positive, but uneven p orbitals, which aren't counted, often outweigh it.", "The isomer shift is against Ir metal, from the density at the nucleus by a straight line that is fitted to the measured shifts of 7 sites. So few sites make the known error itself unsure, and five of them are complex ions, which we calculated in salts of our own choice."]}, "run_times": {"this_property": ["r²SCAN single point with electric field gradients (8 atoms, 3,240 k-points): 2.1 min on 4 vCPUs (Intel Xeon).", "r²SCAN single point with electric field gradients on a coarser k-mesh as a check (8 atoms, 1,568 k-points): 48 s on 4 vCPUs (Intel Xeon).", "r²SCAN single point (8 atoms, 726 k-points): 22 s on 4 vCPUs (AMD EPYC).", "Together these used 13 vCPU-minutes."]}}